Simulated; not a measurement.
{"material": "amorphous SiO₂/largely crystalline HfO₂ with an oxide layer of 75% Ac and 25% Mg", "family": "dipole layers between amorphous silica and largely crystalline hafnia", "design": {"dopant": "Mg", "codopant": "Ac", "share": 75}, "added_cations_1e14_per_cm2": {"Ac": 5.44, "Mg": 1.81}, "method": "Learned potentials made this structure. NEP89 quenched the two films, and PET-MAD relaxed them, and then, with every mass set to 25 u, melted the middle of the stack at 5000 K, held it at 3200 K for 4.5 ps, cooled it to 1400 K in 9 ps and then to 100 K, and relaxed it. r²SCAN at 500 eV (PAW, Γ point, dipole correction) then relaxed it for up to 12 steps, towards 0.12 eV/Å. Atoms tagged 0 stayed where the potentials put them, and those tagged 2 moved as one body. The undoped stacks' and crystalline oxides' values were calculated beforehand in the DFT code, with the same PAW files. A threshold shift is the vacuum step of a blank, which is the same stack with a layer of HfO₂, less this stack's.", "check_against_measurements": "This method missed its check: for six elements, differences between mean shifts were 0.32 V off, where 0.25 was allowed and predicting no change gives 0.44. That supports a large change's direction, and not its size. The other quantities are unchecked. No measured shift was compared for Ac.", "limits": "There is no silicon channel, gate metal or fixed charge, and the layer was put at the interface by hand. The potentials have no explicit long-range electrostatics. PET-MAD's energies favour large dipoles more than r²SCAN's do, so it probably exaggerates differences between layers. The slab's free faces can set its gap. The melt's height is fixed by an assumed volume for each oxide, which the added thickness mostly repeats.", "note": "This is one small glass. Its step scatters from glass to glass by 0.6 to 1.2 V, depending on the layer, so only the mean of many is a prediction. A state's shares are as the DFT code divides it among the atoms, and another division would give other shares.", "zero_of_the_shifts": "The blank only adds HfO₂ to HfO₂, which should shift nothing, yet its vacuum step lies 0.26 ± 0.05 V from that of the stack with no layer, for an unknown cause. So the zero of these shifts is unsure by about that much, and those from the blank were mostly more negative than the measured ones.", "threshold_shift_of_all_cells_V": {"mean": -0.437, "standard_error": 0.076, "cells": 127, "mean_from_the_stack_with_no_layer": -0.168}, "r2SCAN": {"vacuum_step_hafnia_less_silica_eV": -1.41, "slab_gap_eV": 4.152, "highest_filled_state_shares": {"O": 0.94, "Si": 0.01, "Hf": 0.01, "Ac": 0.03, "Mg": 0.0}, "lowest_empty_state_shares": {"O": 0.4, "Si": 0.0, "Hf": 0.6, "Ac": 0.0, "Mg": 0.0}, "threshold_shift_V": 0.044, "largest_force_left_eV_per_angstrom": 0.229, "dopants": {"Ac": {"effective_coordination_number": 5.53, "oxygen_bond_angstrom": 2.533, "share_of_its_oxygens_on_Si": 0.45, "share_of_its_oxygens_on_Hf": 0.55}, "Mg": {"effective_coordination_number": 4.06, "oxygen_bond_angstrom": 1.976, "share_of_its_oxygens_on_Si": 0.5, "share_of_its_oxygens_on_Hf": 0.5}}, "Si_O_Si_bridges": 43, "oxygens_on_one_Si": 10, "O_O_bonds": 0}, "structure_from_the_learned_potentials": {"cell_angstrom": [10.5, 10.5, 30.0], "elements": "O O O O O Si Si O Si Si Si Si O O O O O O Si O O O Si O Si Si O Si Si O O O O O O Si O O O O Si O O O O Si Si Si O O O Si Si Si O O O O O O O Si O O O Si O O Si Si O O Hf O O O Hf Hf O O O O Hf O O Hf O O Hf O Hf O O O Hf O O O O O Hf Hf O O O O O O O Hf O O O O O O O Hf Hf Hf Hf O O O O O Hf O O Hf Hf O O Hf Hf O O Hf Hf O Hf Hf O O Ac O O Ac O O Ac O Mg Mg Ac O Ac O Ac O O O O", "tags": "0001110111010010110000111011001110100011000101001010110000100111100011111221121121211121112222111222211222222112111211222111222222121121121112211111111111111111111", "positions_angstrom": [[0.65, 7.372, 8.902], [7.923, 1.244, 9.131], [8.606, 9.774, 6.118], [7.361, 2.01, 17.104], [0.522, 9.274, 10.775], [8.056, 6.599, 10.201], [7.054, 9.508, 6.56], [6.848, 6.656, 11.258], [8.268, 2.822, 9.496], [6.933, 6.313, 12.84], [3.577, 5.791, 7.493], [4.096, 7.356, 12.511], [9.646, 9.429, 8.425], [1.666, 3.479, 5.566], [8.95, 7.938, 10.433], [0.365, 2.667, 7.664], [9.256, 10.4, 16.517], [5.249, 3.279, 12.49], [6.63, 6.561, 7.296], [2.725, 1.775, 7.187], [2.504, 6.864, 6.893], [7.392, 6.573, 8.74], [6.804, 3.325, 12.126], [1.278, 1.049, 11.752], [7.77, 0.937, 13.87], [6.426, 0.661, 8.868], [5.586, 0.284, 10.209], [10.169, 4.339, 11.143], [10.016, 9.482, 6.857], [9.395, 3.806, 5.793], [9.7, 3.012, 10.261], [9.083, 5.433, 10.603], [4.784, 8.841, 12.024], [0.58, 0.2, 6.674], [8.882, 10.368, 13.408], [1.262, 1.297, 7.677], [8.175, 3.65, 8.106], [7.003, 2.709, 5.867], [7.098, 3.384, 10.528], [7.258, 4.676, 12.953], [0.353, 3.848, 6.517], [1.536, 0.612, 9.106], [5.041, 6.431, 7.584], [1.144, 4.958, 10.8], [3.737, 4.37, 6.747], [3.796, 2.675, 12.151], [5.783, 1.675, 6.176], [3.136, 2.977, 6.182], [7.558, 2.005, 12.648], [4.432, 2.27, 5.449], [3.036, 9.805, 10.528], [7.929, 3.869, 6.519], [2.739, 5.089, 10.51], [1.586, 0.031, 10.588], [6.676, 9.743, 8.133], [6.801, 7.912, 6.391], [5.627, 1.62, 7.81], [6.175, 0.134, 5.734], [3.413, 4.104, 20.34], [0.434, 5.36, 7.134], [0.163, 8.031, 6.441], [10.209, 8.493, 9.601], [4.062, 1.032, 12.127], [8.216, 6.917, 13.611], [3.505, 6.276, 11.396], [0.928, 6.899, 7.347], [2.892, 5.455, 8.924], [7.207, 5.324, 6.409], [4.431, 10.221, 11.198], [8.8, 1.433, 16.539], [10.092, 4.004, 12.718], [3.319, 3.575, 10.866], [10.243, 2.424, 19.025], [1.528, 0.13, 22.538], [10.272, 8.235, 24.548], [6.697, 6.575, 20.896], [6.652, 7.921, 19.327], [3.275, 1.547, 23.022], [1.962, 8.993, 19.232], [8.747, 3.853, 19.158], [6.776, 0.177, 24.493], [1.273, 1.068, 18.74], [10.273, 6.795, 23.025], [6.704, 9.241, 20.879], [6.731, 4.052, 20.631], [8.447, 5.412, 20.367], [5.023, 7.91, 22.735], [7.274, 5.9, 16.344], [1.338, 10.47, 20.426], [10.328, 1.397, 20.918], [5.024, 9.383, 24.123], [8.535, 5.382, 22.539], [3.274, 0.178, 24.495], [8.521, 7.908, 22.737], [5.569, 5.124, 16.793], [3.253, 0.901, 20.756], [5.657, 3.647, 15.517], [6.77, 8.236, 24.551], [5.024, 2.661, 22.731], [6.776, 5.426, 24.494], [5.024, 4.133, 24.122], [1.69, 5.375, 20.353], [5.147, 6.493, 18.629], [10.277, 5.426, 24.498], [3.274, 5.428, 24.496], [3.275, 8.238, 24.549], [8.535, 0.13, 22.539], [1.526, 5.38, 22.539], [10.276, 0.176, 24.496], [1.808, 6.118, 16.33], [0.825, 4.603, 15.617], [8.525, 2.659, 22.736], [3.314, 6.689, 20.69], [0.222, 7.308, 15.707], [10.004, 2.429, 17.006], [1.524, 7.908, 22.738], [8.318, 6.757, 18.909], [3.338, 7.749, 18.69], [3.273, 6.798, 23.024], [6.772, 6.797, 23.025], [1.525, 9.383, 24.124], [4.839, 9.065, 19.094], [8.564, 1.255, 19.091], [5.273, 1.357, 18.872], [5.029, 0.134, 22.538], [10.276, 2.986, 24.546], [8.525, 9.382, 24.124], [6.773, 2.987, 24.548], [1.527, 2.658, 22.735], [1.527, 4.132, 24.124], [8.425, 10.331, 20.466], [3.277, 2.986, 24.548], [10.12, 9.32, 20.278], [5.078, 5.156, 20.336], [6.774, 1.549, 23.023], [10.332, 6.139, 20.811], [5.497, 3.949, 18.418], [8.528, 4.132, 24.123], [5.128, 0.096, 20.422], [6.778, 1.33, 20.897], [6.956, 2.565, 19.177], [10.276, 1.545, 23.022], [5.026, 5.383, 22.537], [1.103, 3.814, 19.308], [8.967, 4.901, 15.096], [8.652, 1.947, 14.918], [1.791, 6.257, 18.373], [9.946, 8.531, 17.872], [3.554, 5.061, 16.223], [2.942, 7.786, 13.554], [3.2, 2.506, 18.406], [7.869, 9.312, 18.661], [3.76, 3.415, 15.075], [5.812, 1.758, 15.965], [0.616, 1.943, 13.765], [3.787, 1.6, 16.055], [3.503, 9.732, 15.012], [2.852, 2.952, 13.435], [10.331, 8.559, 13.559], [1.36, 10.183, 14.464], [5.394, 6.671, 13.313], [6.401, 0.505, 14.583], [3.094, 7.934, 16.692]]}, "structure_after_r2SCAN": {"cell_angstrom": [10.5, 10.5, 30.0], "elements": "O O O O O Si Si O Si Si Si Si O O O O O O Si O O O Si O Si Si O Si Si O O O O O O Si O O O O Si O O O O Si Si Si O O O Si Si Si O O O O O O O Si O O O Si O O Si Si O O Hf O O O Hf Hf O O O O Hf O O Hf O O Hf O Hf O O O Hf O O O O O Hf Hf O O O O O O O Hf O O O O O O O Hf Hf Hf Hf O O O O O Hf O O Hf Hf O O Hf Hf O O Hf Hf O Hf Hf O O Ac O O Ac O O Ac O Mg Mg Ac O Ac O Ac O O O O", "tags": "0001110111010010110000111011001110100011000101001010110000100111100011111221121121211121112222111222211222222112111211222111222222121121121112211111111111111111111", "positions_angstrom": [[0.65, 7.372, 8.902], [7.923, 1.244, 9.131], [8.606, 9.774, 6.118], [7.666, 1.738, 16.747], [0.523, 9.329, 10.774], [8.103, 6.591, 10.175], [7.054, 9.508, 6.56], [6.874, 6.638, 11.206], [8.257, 2.823, 9.485], [7.03, 6.283, 12.776], [3.577, 5.791, 7.493], [4.106, 7.141, 12.584], [9.646, 9.429, 8.425], [1.666, 3.479, 5.566], [8.976, 7.929, 10.415], [0.365, 2.667, 7.664], [9.526, 10.086, 16.02], [5.258, 3.328, 12.426], [6.63, 6.561, 7.296], [2.725, 1.775, 7.187], [2.504, 6.864, 6.893], [7.392, 6.573, 8.74], [6.82, 3.347, 12.03], [1.359, 1.182, 11.717], [7.692, 0.767, 13.503], [6.426, 0.661, 8.868], [5.581, 0.174, 10.192], [10.191, 4.301, 11.1], [10.016, 9.482, 6.857], [9.395, 3.806, 5.793], [9.686, 2.987, 10.235], [9.147, 5.421, 10.523], [4.562, 8.777, 12.171], [0.58, 0.2, 6.674], [8.46, 10.046, 12.871], [1.262, 1.297, 7.677], [8.175, 3.65, 8.106], [7.003, 2.709, 5.867], [7.055, 3.452, 10.424], [7.344, 4.654, 12.852], [0.353, 3.848, 6.517], [1.536, 0.612, 9.106], [5.041, 6.431, 7.584], [1.2, 4.848, 10.785], [3.737, 4.37, 6.747], [3.843, 2.646, 11.989], [5.783, 1.675, 6.176], [3.136, 2.977, 6.182], [7.472, 1.949, 12.407], [4.432, 2.27, 5.449], [3.016, 9.806, 10.515], [7.929, 3.869, 6.519], [2.779, 4.992, 10.469], [1.584, 0.094, 10.611], [6.676, 9.743, 8.133], [6.801, 7.912, 6.391], [5.627, 1.62, 7.81], [6.175, 0.134, 5.734], [3.707, 4.049, 19.941], [0.434, 5.36, 7.134], [0.163, 8.031, 6.441], [10.228, 8.515, 9.611], [4.14, 1.011, 12.095], [8.331, 6.905, 13.473], [3.563, 6.135, 11.394], [0.928, 6.899, 7.347], [2.892, 5.455, 8.924], [7.207, 5.324, 6.409], [4.413, 10.153, 11.195], [9.033, 1.124, 16.085], [10.105, 4.006, 12.673], [3.416, 3.473, 10.648], [10.551, 2.306, 18.531], [1.851, 0.038, 22.104], [10.595, 8.143, 24.114], [7.023, 6.477, 20.467], [6.982, 7.83, 18.894], [3.598, 1.455, 22.587], [2.302, 8.877, 18.964], [9.047, 3.752, 18.664], [7.1, 0.085, 24.058], [1.581, 0.955, 18.275], [10.596, 6.703, 22.59], [7.014, 9.134, 20.459], [7.074, 3.944, 20.247], [8.77, 5.283, 19.935], [5.347, 7.818, 22.3], [7.459, 6.066, 16.063], [1.667, 10.43, 20.01], [10.686, 1.386, 20.48], [5.348, 9.291, 23.689], [8.858, 5.29, 22.104], [3.597, 0.086, 24.06], [8.844, 7.816, 22.302], [5.864, 5.12, 16.476], [3.584, 0.838, 20.338], [6.116, 3.603, 15.265], [7.094, 8.144, 24.117], [5.347, 2.569, 22.297], [7.099, 5.334, 24.059], [5.348, 4.041, 23.687], [2.004, 5.316, 19.85], [5.438, 6.401, 18.258], [10.6, 5.334, 24.064], [3.598, 5.336, 24.062], [3.598, 8.146, 24.114], [8.858, 0.038, 22.104], [1.85, 5.288, 22.105], [10.6, 0.084, 24.062], [2.234, 6.218, 15.594], [1.256, 4.574, 15.197], [8.848, 2.567, 22.302], [3.64, 6.598, 20.305], [0.352, 7.137, 15.447], [10.263, 2.152, 16.484], [1.847, 7.816, 22.303], [8.659, 6.635, 18.521], [3.641, 7.656, 18.282], [3.596, 6.706, 22.589], [7.095, 6.705, 22.59], [1.848, 9.291, 23.689], [5.179, 8.971, 18.67], [8.897, 1.164, 18.711], [5.604, 1.242, 18.42], [5.352, 0.042, 22.104], [10.599, 2.894, 24.111], [8.848, 9.29, 23.689], [7.096, 2.895, 24.113], [1.85, 2.566, 22.3], [1.85, 4.04, 23.689], [8.733, 10.216, 20.042], [3.6, 2.894, 24.114], [10.462, 9.27, 19.976], [5.4, 5.057, 19.933], [7.097, 1.457, 22.588], [10.65, 6.044, 20.377], [5.809, 3.864, 18.079], [8.851, 4.04, 23.688], [5.438, -0.004, 19.973], [7.084, 1.226, 20.474], [7.275, 2.458, 18.777], [10.599, 1.453, 22.587], [5.349, 5.291, 22.103], [1.38, 3.729, 18.848], [9.271, 5.048, 14.906], [8.8, 1.574, 14.487], [2.15, 6.202, 17.915], [10.404, 8.283, 17.635], [3.963, 5.138, 15.752], [2.972, 7.243, 13.744], [3.508, 2.467, 18.028], [8.265, 9.189, 18.292], [4.246, 3.489, 14.629], [6.036, 1.73, 15.756], [0.888, 2.126, 13.915], [4.027, 1.718, 15.699], [3.805, 9.852, 14.7], [2.96, 3.093, 13.241], [10.217, 8.785, 13.59], [1.605, 10.251, 14.236], [5.495, 6.591, 13.294], [6.342, 0.441, 14.334], [3.345, 8.038, 16.363]]}, "run_times": ["melt and quench of 2 cells with the learned potential PET-MAD, 64 runs (163 atoms): 2,132 to 4,833 s each on 4 vCPUs (AMD EPYC, Intel Xeon).", "r²SCAN relaxation, 127 runs (163 atoms): 269 to 2,180 s each on 16 vCPUs (AMD EPYC, Intel Xeon).", "HSE06 single point, 4 runs (163 atoms): 701 to 1,604 s each on 16 vCPUs (AMD EPYC, Intel Xeon)."]}